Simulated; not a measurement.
{"material": "A free film of rock salt (Fm-3m) GaN with (110) faces, 10 layers of cations thick, in a 2×2 cell, at its crystal's own lattice, with 2 × (HF taken up) on each face of the cell", "series": ["A free film of a compound in the phase rock salt (Fm-3m) with (110) faces, 10 layers of cations thick, in a 2×2 cell, at its crystal's own lattice, with 2 × (HF taken up) on each face of the cell. What changes is the compound.", "A free film of rock salt (Fm-3m) GaN with (110) faces, 10 layers of cations thick, in a 2×2 cell, at its crystal's own lattice, with both faces ended alike. What changes is the ending."], "method": "Plane-wave PAW DFT in VASP 6.6.1, with static nuclei and a 600 eV cutoff, on a neutral periodic film of Ga40N40F4H4 with 14 Å of vacuum and a dipole correction. It was cut from the crystal's r²SCAN+rVV10 structure (indexed on a cell of 4.218, 4.218 and 4.218 Å at 90.0°, 90.0° and 90.0°), with a face of 5.965 × 8.436 Å at 90.0°. Energies are on a 2×2 k-mesh that is shifted off Γ. Levels are on a 3×2 one with Γ, which can miss a band's edge, and so are HSE06's energies, as differences from r²SCAN+rVV10's. One-shot HSE06 is HSE06's energy and levels on r²SCAN+rVV10's orbitals, without self-consistency. There is no vibrational energy, substrate or electrode. The learned potential PET-MAD, with an electrostatic term of ours, relaxed 857 arrangements of a face on 1 cut of the crystal, with the inside held, and then 96 whole films. It also relaxed 2 starts made from the forms that like films take at another thickness or strain, in a smaller cell or in a like compound. This film comes from such a start. With steps from PET-MAD, r²SCAN+rVV10 relaxed 6 structures, and this is the lowest that keeps the phase. The others ended -3.70, -4.80, -4.88, -9.95 and -15.51 eV from it. One that only DFT keeps may have little or no barrier against leaving its phase. No larger cell was searched, and no other phase unless this film or a like one fell into it. Its cations were cut only as they can be in the face's smallest cell. Every atom was free, with no symmetry. The other functionals' values are single points on that structure and on its crystal's. By our own marks, a film keeps its phase if at most a twentieth of its middle layers' bonds break, as few are new, and as vectors they lie within 0.35 Å of the crystal's on average. A bond that moves by over 1.2 Å counts as broken.", "known_errors": ["We have no measured energy for this sort of ending.", "The crystals' ionisation energies in HSE06, one-shot or self-consistent, against 9 from photoemission on oxides and GaN: 7% off on average (our mark is 10%), and 3 are too large in size; the changes between them are 71% off (mark 50%), and 24 of 27 go the right way. This missed our marks.", "A search with twice the effort, from another seed, found a lower form, by over 0.02 J/m², in 3 of 34 films with an ending or moved ions that keep their phase. The largest gain was 0.09 J/m², or 8% of their mean surface energy.", "The records give the forms so found, but a film with no such start may have missed as much.", "With hydrogen on the faces, the levels depend on which of several nearly tied arrangements is lowest. In 33 of our first 94 watered films with several forms, those within 0.1 eV of each other differed by over 0.5 eV in the vacuum's step, and by up to 1.9 eV, or 30% of an ionisation energy.", "In PBEsol, Quantum ESPRESSO's energies for each area differ from VASP's by 1.1% on average, in 82 of our bare films.", "On average over the 22 of our bare GaN films that had both, one-shot HSE06 differs from self-consistent HSE06 by 0.2% in the energy for each area, +0.15 eV (+2.4%) in the ionisation energy and -0.00 eV (-0.1%) in the gap."], "doubts": ["Some of these results are doubtful; see the notes after them."], "thickness_at_the_crystal's_density_nm": 1.49, "r²SCAN+rVV10_phase": "Of the 144 bonds that its middle has as cut, it has broken 0, and it has made 0 new. As vectors they lie 0.06 Å from the crystal's. The coordination there is 6.0. So it keeps its phase. It is only metastable, as another film that was found lies 15.51 eV a cell (388 meV per cation) lower in r²SCAN+rVV10, at the same lattice. Of the 144 bonds that that one's middle has as cut, it has broken 87, and it has made 3 new. As vectors they lie 1.60 Å from the crystal's. The coordination there is 3.9. So it has left its phase, as it was cut. Of the compound's crystals that we calculated, each turned and strained to fit, the nearest to its middle is zinc blende (F-43m), with the atoms a root-mean-square 0.67 Å off, and the next is wurtzite (P6₃mc), at 0.75 Å. That is no close fit.", "energies": {"about": "The film's energy over that of its crystal and the gases, for the area of its two faces, so it's their mean. The cell takes up 4 HF, as free molecules at 0 K.", "surface_energy_J_per_m2": {"r²SCAN+rVV10": 0.246, "r²SCAN": -0.002, "PBEsol": 0.048, "LDA": -0.019, "one-shot HSE06": 0.036, "spread_as_percent_of_the_main_value": 108}, "the_compound's_usual_phase": "wurtzite (P6₃mc)", "the_film's_energy_over_that_phase's_crystal_and_the_gases_meV_per_cation": {"r²SCAN+rVV10": 906.4, "r²SCAN": 929.1, "PBEsol": 880.8, "LDA": 869.5, "one-shot HSE06": 977.3}, "its_own_crystal's_part_of_that_meV_per_cation": {"r²SCAN+rVV10": 867.8, "r²SCAN": 929.5, "PBEsol": 873.2, "LDA": 872.5, "one-shot HSE06": 971.7}, "coverage": "3.97 × (HF taken up) per nm²", "energy_of_the_change_from_the_bare_film_eV": {"for": "each (HF taken up)", "r²SCAN+rVV10": -3.323, "r²SCAN": -3.219, "PBEsol": -2.94, "LDA": -3.332, "one-shot HSE06": -3.198, "methods_agree_on_the_sign": "yes"}}, "r²SCAN+rVV10_stress": {"about": "The film's stress beyond its crystal's, as the mean of its two faces. It's positive where a face would shrink, and x is along the cell's first axis.", "surface_stress_N_per_m": {"xx": -2.76, "yy": -1.68, "xy": 0.03}}, "levels_eV": {"the_top's_vacuum_over_the_bottom's": {"r²SCAN+rVV10": 0.0, "r²SCAN": 0.0, "PBEsol": 0.0, "LDA": 0.0}, "about_the_edges": "Against the vacuum beside each face. The film's own edges are its last filled and first empty levels, wherever in the film they lie. The crystal's edges are those of the bulk, placed by the mean potential at the middle layers' cations, so they leave out surface states and confinement.", "the_film's_own_edges": {"r²SCAN+rVV10": {"top": {"ionisation_energy": 5.34, "electron_affinity": 3.74}, "bottom": {"ionisation_energy": 5.34, "electron_affinity": 3.74}, "gap": 1.6}, "one-shot HSE06": {"top": {"ionisation_energy": 5.85, "electron_affinity": 3.52}, "bottom": {"ionisation_energy": 5.85, "electron_affinity": 3.52}, "gap": 2.33}}, "the_crystal's_edges": {"r²SCAN+rVV10": {"top": {"ionisation_energy": 5.39, "electron_affinity": 4.28}, "bottom": {"ionisation_energy": 5.39, "electron_affinity": 4.27}, "gap": 1.12}, "one-shot HSE06": {"top": {"ionisation_energy": 5.87, "electron_affinity": 4.05}, "bottom": {"ionisation_energy": 5.87, "electron_affinity": 4.05}, "gap": 1.81}}, "change_in_the_crystal's_ionisation_energy_from_the_bare_film_as_the_faces'_mean": {"r²SCAN+rVV10": 0.11, "one-shot HSE06": 0.11, "methods_agree_on_the_sign": "yes"}}, "r²SCAN+rVV10_structure": {"about": "Coordinations are Hoppe's effective ones, with their weighted bond lengths. An anion's charge is Bader's, with its hydrogens'. A face's anions are those down to 1.2 Å under its outer layer of cations.", "space_group_within_0.05_A": "P-1", "its_cut_leaves_two_like_faces": true, "the_crystal": {"coordination": 6.0, "bond_A": 2.109, "bader_charge_e": 1.74, "anions": ["4 N on 6 cations at 2.11 Å, -1.74 e"]}, "layers_of_cations_from_the_top": {"coordination": [4.3, 5.7, 5.8, 5.9, 6.0, 6.0, 5.9, 5.8, 5.7, 4.3], "bond_A": [1.966, 2.083, 2.104, 2.106, 2.108, 2.108, 2.106, 2.104, 2.083, 1.966], "bader_charge_e": [1.7, 1.73, 1.72, 1.73, 1.73, 1.73, 1.73, 1.72, 1.73, 1.7]}, "spacings_between_them_A": [1.349, 1.593, 1.45, 1.518, 1.47, 1.518, 1.45, 1.593, 1.348], "their_changes_from_the_crystal's_percent": [-9.5, 6.8, -2.8, 1.8, -1.4, 1.8, -2.8, 6.8, -9.6], "each_face's_anions_and_any_foreign_ones_inside": {"top": ["2 F on 2 cations at 1.98 Å, -0.76 e", "2 N on 4 cations at 1.94 Å, -1.58 e", "2 NH on 3 cations at 2.00 Å, -1.07 e"], "bottom": ["2 F on 2 cations at 1.98 Å, -0.76 e", "2 N on 4 cations at 1.94 Å, -1.58 e", "2 NH on 3 cations at 2.00 Å, -1.07 e"]}, "cell_A": [[5.965, 0.0, 0.0], [0.0, 8.436, 0.0], [0.0, 0.0, 30.1]], "fractional_positions": {"F": "0.7469 0.9993 0.7678; 0.2467 0.0016 0.7675; 0.4974 0.7516 0.2324; 0.9973 0.7500 0.2322", "H": "0.9996 0.2451 0.7540; 0.5023 0.7560 0.7539; 0.2485 0.9953 0.2460; 0.7511 0.5060 0.2460", "Ga": "0.9987 0.9578 0.7261; 0.4993 0.0432 0.7261; 0.4995 0.4874 0.7154; 0.9997 0.5137 0.7154; 0.7572 0.2496 0.6760; 0.2573 0.7514 0.6759; 0.2424 0.2497 0.6759; 0.7423 0.7514 0.6758; 0.9977 0.9991 0.6242; 0.4983 0.0017 0.6242; 0.4991 0.4971 0.6218; 0.9996 0.5045 0.6218; 0.7482 0.2479 0.5749; 0.2498 0.2482 0.5749; 0.7498 0.7531 0.5747; 0.2483 0.7528 0.5747; 0.4998 0.0006 0.5249; 0.9983 0.9999 0.5249; 0.4985 0.5005 0.5239; 0.9997 0.5008 0.5239; 0.2497 0.2505 0.4760; 0.7484 0.2502 0.4760; 0.7497 0.7510 0.4751; 0.2483 0.7503 0.4751; 0.9983 0.9981 0.4253; 0.4996 0.9984 0.4252; 0.4982 0.5028 0.4250; 0.9998 0.5032 0.4250; 0.7489 0.2465 0.3782; 0.2494 0.2540 0.3782; 0.7486 0.7521 0.3758; 0.2481 0.7494 0.3757; 0.0067 0.9997 0.3241; 0.4916 0.9998 0.3241; 0.9917 0.5015 0.3240; 0.5066 0.5014 0.3240; 0.7491 0.2375 0.2846; 0.2492 0.2639 0.2846; 0.7491 0.7933 0.2739; 0.2485 0.7080 0.2739", "N": "0.9996 0.2906 0.7227; 0.5003 0.7105 0.7227; 0.4998 0.2658 0.7181; 0.9997 0.7352 0.7180; 0.7511 0.0008 0.6798; 0.2511 0.0003 0.6793; 0.2497 0.5006 0.6698; 0.7497 0.5004 0.6694; 0.9996 0.2416 0.6261; 0.4994 0.7594 0.6261; 0.4989 0.2438 0.6218; 0.9994 0.7572 0.6216; 0.7488 0.0002 0.5749; 0.2491 0.5010 0.5747; 0.7491 0.5009 0.5738; 0.2489 0.0001 0.5737; 0.9990 0.2518 0.5261; 0.4990 0.7493 0.5256; 0.4991 0.2518 0.5240; 0.9988 0.7492 0.5232; 0.7491 0.0019 0.4767; 0.2489 0.4992 0.4760; 0.2490 0.0017 0.4743; 0.7490 0.4992 0.4738; 0.4990 0.7509 0.4262; 0.9992 0.2502 0.4261; 0.4991 0.2501 0.4253; 0.9990 0.7509 0.4250; 0.7492 0.9940 0.3784; 0.2496 0.5073 0.3782; 0.7494 0.5096 0.3738; 0.2495 0.9917 0.3738; 0.9992 0.2506 0.3306; 0.4992 0.2507 0.3302; 0.5001 0.7505 0.3206; 0.0002 0.7507 0.3202; 0.7492 0.0159 0.2819; 0.2491 0.4854 0.2818; 0.2488 0.0408 0.2773; 0.7495 0.4605 0.2773"}}, "notes_on_the_results": {"doubts": ["Any faces with which it leaves its phase are passed over, so its faces needn't be those that it has at other thicknesses.", "The bare film that its change counts from is only metastable, 1.18 J/m² over one that has left the phase, in r²SCAN+rVV10.", "No barrier towards the lower film was calculated, so this one may only rest on a shoulder on the way there."]}, "run_times": ["a crystal's r²SCAN+rVV10 relaxation in VASP, with steps from PET-MAD, 4 runs (2 to 4 atoms): 209 to 715 s each on 8 vCPUs (AMD EPYC).", "a search of the faces with the learned potential PET-MAD, 5 runs (20 to 88 atoms): 68 to 803 s each on 16 vCPUs (AMD EPYC, Intel Xeon).", "a film's r²SCAN+rVV10 relaxation in VASP, with steps from PET-MAD, 4 runs (20 atoms): 251 to 1,578 s each on 16 vCPUs (AMD EPYC, Intel Xeon).", "a film's r²SCAN+rVV10 relaxation in VASP, with steps from PET-MAD, 14 runs (88 atoms): 1,346 to 5,026 s each on 32 vCPUs (AMD EPYC, Intel Xeon).", "relaxations with the learned potential PET-MAD, 3 runs (20 to 88 atoms): 53 to 78 s each on 8 vCPUs (AMD EPYC, Intel Xeon).", "a film's single points in VASP, in r²SCAN+rVV10, r²SCAN, PBEsol and the LDA, with Bader's charges by critic2 (88 atoms): 4,672 s on 32 vCPUs (Intel Xeon).", "a film's one-shot HSE06 single point in VASP, after one in r²SCAN+rVV10 (88 atoms): 3,443 s on 32 vCPUs (Intel Xeon).", "a crystal's single points in VASP, in r²SCAN+rVV10, r²SCAN, PBEsol and the LDA, with Bader's charges by critic2, 4 runs (2 to 8 atoms): 116 to 286 s each on 8 vCPUs (AMD EPYC).", "a crystal's one-shot HSE06 single point in VASP, after one in r²SCAN+rVV10, 4 runs (2 to 8 atoms): 186 to 384 s each on 8 vCPUs (AMD EPYC, Intel Xeon).", "a film's single points in VASP, in r²SCAN+rVV10, r²SCAN, PBEsol and the LDA, with Bader's charges by critic2 (20 atoms): 526 s on 16 vCPUs (AMD EPYC).", "a film's r²SCAN+rVV10 single point in VASP, as a triplet (20 atoms): 984 s on 16 vCPUs (AMD EPYC).", "a film's one-shot HSE06 single point in VASP, after one in r²SCAN+rVV10 (20 atoms): 945 s on 16 vCPUs (AMD EPYC).", "a molecule's r²SCAN+rVV10 relaxation in VASP, and its single points in the other functionals (2 atoms): 496 s on 16 vCPUs (AMD EPYC).", "a crystal's r²SCAN+rVV10 relaxation in VASP, with steps from PET-MAD (8 atoms): 533 s on 16 vCPUs (AMD EPYC)."]}